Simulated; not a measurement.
{"formula": "AsS2", "space_group": "P-1", "property": "surface energy and band edges", "of": {"face": "(0 1 0)", "termination": "S, with S at 0.62 Å and As at 1.00 Å beneath it as cut"}, "method": {"name": "r²SCAN+rVV10 on a slab, with HSE06 for the band edges that are marked so", "program": "dft", "known_error": "In our tests on ten faces, ionisation energies were on average 0.4 eV off in HSE06 and 0.8 in r²SCAN, and up to 1.1 and 1.7 too low (MgO), and seven faces' affinities 0.3 and 0.4 eV off on average, and up to 0.9 and 1.2; the surface energy is untested."}, "notes": ["Layers, chains or molecules can stay where the learned potential left them, with forces under the limit, so the outer atoms' moves are unsure.", "The cut breaks no bond between nearest neighbours.", "The slab is bare and stoichiometric. A learned potential (PET-OMat) chose its cut and starting positions, from which r²SCAN+rVV10 relaxed it, with its middle held. A reconstruction may have been missed.", "The remaining notes are on the crystal's structure and ground state.", "The gap in r²SCAN+rVV10 is typically 20 to 30% too narrow, by our tests."], "caution": "The crystal's structure or ground state is in some doubt; see the notes after the results.", "structure": {"cell": {"a": 3.878, "b": 5.65, "c": 7.351, "alpha": 68.69, "beta": 75.16, "gamma": 83.05}, "sites": [["As", "2i", 0.2328, 0.427, 0.2235], ["S", "2i", 0.2674, 0.7641, 0.9393], ["S", "2i", 0.4727, 0.3548, 0.6394]], "relaxed_in": "r²SCAN+rVV10", "starting_structure": "a calculated one from the Alexandria database", "slab": {"atoms": 24, "thickness_A": 21.0, "surface_cell": {"a": 3.88, "b": 7.35, "gamma": 104.8}}}, "values": {"surface_energy_J_per_m2": 0.12, "ionisation_energy_eV": 5.76, "electron_affinity_eV": 4.07, "ionisation_energy_hse06_eV": 6.09, "electron_affinity_hse06_eV": 3.78, "gap_at_face_eV": 1.69, "tensile_surface_stress_averaged_over_directions_N_per_m": 0.0, "outer_atoms_move_out_from_slab_middle_A": {"S": 0.04}}, "ground_state": {"method": "r²SCAN+rVV10", "program": "dft", "energy_above_hull_meV_per_atom": 78, "magnetic_order": "none"}, "notes_on_the_results": {"notes": ["The remaining notes are on the crystal's structure and ground state.", "Another structure of this formula, one from OQMD in space group C2, whose strongest bonds, judged by their lengths, form layers, lies 62 meV per atom below the crystal.", "Another structure of this formula, one from the Materials Project in space group P2_1, lies 59 meV per atom below the crystal."]}, "run_times": {"this_property": ["The learned potential PET-OMat, first guess at the structure, which DFT may not use (6 atoms): 10 s on 4 vCPUs (AMD EPYC).", "The learned potential PET-OMat, screening and relaxations of candidate slabs, 3 runs (at most 128 atoms): from 42 s (1 face) to 2.2 min (14 faces) on 16 vCPUs, summing to 3.9 min.", "r²SCAN+rVV10 relaxation in a fixed cell, 5 runs (cell with vacuum): from 9 s (24 atoms, 15 k-points, 2 steps) to 71 s (30 atoms, 9 k-points, 11 steps) on 16 vCPUs, summing to 2.8 min.", "r²SCAN+rVV10 single point, 5 runs (cell with vacuum): from 11 s (18 atoms, 18 k-points) to 21 s (42 atoms, 9 k-points) on 16 vCPUs (Intel Xeon), summing to 76 s.", "r²SCAN+rVV10 single point, 5 runs: from 10 s (6 atoms, 90 k-points) to 31 s (30 atoms, 4 k-points, cell with vacuum) on 4 vCPUs (Intel Xeon), summing to 85 s.", "r²SCAN+rVV10 single point with band energies, 2 runs (cell with vacuum): 15 s (42 atoms, 9 k-points, bands at 20 k-points) and 31 s (24 atoms, 18 k-points, bands at 35 k-points) on 16 vCPUs.", "r²SCAN+rVV10 single point with band energies (6 atoms, 72 k-points, bands at 1 k-point): 7 s on 4 vCPUs (Intel Xeon).", "HSE06 single point with band energies (6 atoms, 72 k-points, bands at 8 k-points): 16 s on 16 vCPUs (Intel Xeon).", "HSE06 single point, 2 runs (cell with vacuum): 20 s (18 atoms, 8 k-points) and 32 s (30 atoms, 4 k-points) on 16 vCPUs (Intel Xeon).", "Together these used 2.8 vCPU-hours.", "These runs were for 3 cuts of its faces together."]}}